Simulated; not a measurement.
{"title": "an adsorbed RuO taking F from the terrace, and leaving as RuOF, on Ru(10-10) with 4 F on the cell's terrace", "sort": "a metal adatom's uptake of a ligand, and its desorption", "process": "chemical etching, by neutral molecules or atoms in a vacuum, with no ions, light or solvent", "equation": "*RuO + *F → RuOF(g)", "notation": "A star marks an atom or group that is bound to the metal, and (g) one molecule in the gas. The adatom is written with every ligand that touches it, whether or not that also touches the terrace.", "surface": "Ru(10-10), with one Ru adatom as *RuO, and 4 further F on the terrace in each cell (4.4 per nm²). A learned potential relaxed 240 arrangements, and DFT 3 of the lowest that have just those ligands on the adatom, a further F near it and a whole terrace. The lowest that kept those ligands and the terrace in DFT is used, and another form may be lower.", "series": [{"series": "A metal's adatom takes a ligand from the terrace and desorbs (the element that it takes: F; the atoms of that element that it already has: 0; its other ligands, which are O atoms: 1; the atoms of that element on the cell's terrace: 4)", "what_changes": "the metal and its face", "here": "Ru on Ru(10-10)"}, {"series": "A metal's adatom takes a ligand from the terrace and desorbs (the metal and its face: Ru on Ru(10-10); the atoms of that element that it already has: 0; its other ligands, which are O atoms: 1; the atoms of that element on the cell's terrace: 4)", "what_changes": "the element that it takes", "here": "F"}, {"series": "A metal's adatom takes a ligand from the terrace and desorbs (the metal and its face: Ru on Ru(10-10); the element that it takes: F; its other ligands, which are O atoms: 1; the atoms of that element on the cell's terrace: 4)", "what_changes": "the atoms of that element that it already has", "here": 0}, {"series": "A metal's adatom takes a ligand from the terrace and desorbs (the metal and its face: Ru on Ru(10-10); the element that it takes: F; the atoms of that element that it already has: 0; the atoms of that element on the cell's terrace: 4)", "what_changes": "its other ligands, which are O atoms", "here": 1}, {"series": "A metal's adatom takes a ligand from the terrace and desorbs (the metal and its face: Ru on Ru(10-10); the element that it takes: F; the atoms of that element that it already has: 0; its other ligands, which are O atoms: 1)", "what_changes": "the atoms of that element on the cell's terrace", "here": 4}], "method": {"slab": "The slab was cut from the bulk crystal, with 8 atomic layers. The lowest 4 are held at the bulk's places. For this record DFT relaxed all but the 32 held atoms of the slab's 70 (Ru₆₅OF₄), in a periodic cell of 10.79 by 10.07 Å at 122° (0.92 nm²) that is 22.5 Å high.", "dft": "Plane-wave PAW DFT, with a cutoff of 570 eV (around which the plane waves fade out), a 3×3 mesh of k-points centred on Γ, Gaussian smearing of 0.2 eV and a dipole correction. Each gas is one molecule in a box, at the same cutoff. Structures were converged on r²SCAN+rVV10's own forces, to 0.03 eV/Å unless a doubt says otherwise, by our optimiser, in which a learned potential only chooses the next point. Each energy is then a single point with a search for lower electronic states, magnetic ones included.", "search": "Paths were searched with the potential PET-MAD (PET-MAD-S 1.6, learned from r²SCAN without spin), with D3(BJ) added. From 2 choices of reacting atoms it relaxed 380 poses with the bonds half made, tried to climb from 8 of them to saddles, and drove the bonds from 40 other starts, and found 40 paths, repeats included. The choices were of these sorts: with F pulled along the terrace; with F pulled off the terrace. 4 of the lowest paths were then tried in DFT. The record gives the lowest, preferring those without side reactions. Each saddle has a negative curvature in DFT, and was followed down on both sides. A lower path, or another reaction altogether, may exist. Beside those counts, a second search from 48 new starts, with another learned potential, offered DFT two further paths. The path that is given came from it. Lastly, a learned potential tried 267 hops, turns and uptakes, in search of a lower route, with any minima that the terrace's symmetry or an exchange of like atoms relates taken as one. That gave none.", "zero_point_terms": "They are harmonic, from the vibrations of 8 atoms at and around the reacting bonds, with all the others held.", "warnings": "The optimiser's points go through the program's interface for dynamics, which can warn of a trajectory's energy whenever the search jumps to an unrelated structure. A real change of electronic state at a given structure shows against its single point, and is then listed as a doubt."}, "known_errors": ["This sort of step hasn't been checked against measurements. In a related check of 14 measured bonds of H, O, Cl and I atoms to metals, r²SCAN+rVV10 overbound by a mean 12% (28% in the four with a halogen), where RPBE erred by 5%.", "In 25 such steps whose site and path were searched again, from other seeds and harder, the barrier moved by a mean 0.09 eV (16%). It fell by 0.1 to 0.2 eV in four, and rose by 0.1 to 0.5 eV in six. ", "Energies are electronic ones, extrapolated to no smearing, with no zero-point, thermal or entropy terms and no spin–orbit coupling. They hold for this slab and coverage, and the slab's size wasn't varied for this case.", "The adatom stands for one that a step edge, an ion or earlier etching has supplied, and the cost of making it isn't included. Real metals often etch through a thicker reacted layer, or as dimers and trimers, which weren't calculated."], "doubts": ["The leaving molecule has an open shell, for which semilocal DFT without spin–orbit coupling is less sure. That bears only on the energies to the gas.", "Some of these results are doubtful; see the notes after them."], "reacting_bonds": {"mechanism_searched": "The adatom binds one more F, which may also stay bound to the terrace. The path ends at the adsorbed RuOF, if that has a minimum, and the desorption is then given only as an energy.", "bonds_to_form": ["Ru65–F67"], "bonds_free_to_break_or_stay": ["Ru60–F67", "Ru58–F67"]}, "outcome": "One saddle was found on the path. The step's largest rise is from the path's end to the products apart. The barrier's saddle is that of the approach across the terrace, with the new bond's atoms still 3.9 Å apart. At the path's end the new ligand is on 1 terrace atom.", "values": [{"quantity": "barrier", "definition": "The energy of the saddle less that of the surface before the step.", "eV": {"r²SCAN+rVV10": 0.15, "rev-vdW-DF2": 0.11, "RPBE": 0.04}, "agreement": "The slab's 2 methods with dispersion span 0.04 eV, or 27% of r²SCAN+rVV10's value.", "zero_point_term_to_add_eV": {"r²SCAN+rVV10": -0.01}}, {"quantity": "reverse barrier", "definition": "The energy of the saddle less that of the path's end.", "eV": {"r²SCAN+rVV10": 0.18, "rev-vdW-DF2": 0.03, "RPBE": -0.06}, "agreement": "The slab's 2 methods with dispersion span 0.15 eV, or 83% of r²SCAN+rVV10's value. RPBE, without dispersion, has the opposite sign to r²SCAN+rVV10.", "zero_point_term_to_add_eV": {"r²SCAN+rVV10": -0.01}}, {"quantity": "largest rise", "definition": "Each method's own largest rise from one state to a later one, between the reactants and the products, among the states that it calculated. In r²SCAN+rVV10 it's from the path's end to the products apart.", "eV": {"r²SCAN+rVV10": 5.51, "rev-vdW-DF2": 5.37, "RPBE": 4.01}, "agreement": "The slab's 2 methods with dispersion span 0.14 eV, or 3% of r²SCAN+rVV10's value.", "zero_point_term_to_add_eV": {"r²SCAN+rVV10": -0.04}}, {"quantity": "reaction energy", "definition": "The energy of the products apart less that of the surface before the step. It's negative where the step releases energy. The surface after is the lowest of 3 relaxed forms.", "eV": {"r²SCAN+rVV10": 5.48, "rev-vdW-DF2": 5.37, "RPBE": 4.01}, "agreement": "The slab's 2 methods with dispersion agree on the sign, and span 0.11 eV, or 2% of r²SCAN+rVV10's value. RPBE, without dispersion, has the same sign as r²SCAN+rVV10.", "zero_point_term_to_add_eV": {"r²SCAN+rVV10": -0.04}}, {"quantity": "reaction energy before anything leaves", "definition": "The energy of the path's end less that of the surface before the step. The path's end may not be the adsorbed product's lowest form.", "eV": {"r²SCAN+rVV10": -0.03, "rev-vdW-DF2": 0.08, "RPBE": 0.1}, "agreement": "The slab's 2 methods with dispersion lie on both sides of zero, and span 0.11 eV.", "zero_point_term_to_add_eV": {"r²SCAN+rVV10": 0.0}}, {"quantity": "desorption energy of what leaves", "definition": "The energy of the products apart less that of the path's end. It includes the surface's relaxation afterwards, and no barrier to it was searched for. The path's end may not be the adsorbed product's lowest form.", "eV": {"r²SCAN+rVV10": 5.51, "rev-vdW-DF2": 5.29, "RPBE": 3.91}, "agreement": "The slab's 2 methods with dispersion agree on the sign, and span 0.22 eV, or 4% of r²SCAN+rVV10's value. RPBE, without dispersion, has the same sign as r²SCAN+rVV10.", "zero_point_term_to_add_eV": {"r²SCAN+rVV10": -0.04}}, {"quantity": "reaction energy to the lowest adsorbed product found", "definition": "The energy of the lowest adsorbed product found, less that of the surface before the step. It came from a later check, which compared the minima that DFT had already met with any new ones that a learned potential proposed and DFT relaxed. No path to it is given. In it the adatom is on 4 terrace atoms, and has O at 1.94 Å (on 2 terrace atoms) and F at 2.01 Å (on 1 terrace atom).", "eV": {"r²SCAN+rVV10": -0.67, "rev-vdW-DF2": -0.71, "RPBE": -0.69}, "agreement": "The slab's 2 methods with dispersion agree on the sign, and span 0.04 eV, or 6% of r²SCAN+rVV10's value. RPBE, without dispersion, has the same sign as r²SCAN+rVV10."}, {"quantity": "desorption energy from the lowest adsorbed product found", "definition": "The energy of the products apart less that of this adsorbed product. No barrier to it was searched for.", "eV": {"r²SCAN+rVV10": 6.15, "rev-vdW-DF2": 6.08, "RPBE": 4.71}, "agreement": "The slab's 2 methods with dispersion agree on the sign, and span 0.07 eV, or 1% of r²SCAN+rVV10's value. RPBE, without dispersion, has the same sign as r²SCAN+rVV10."}], "rate_constants": {"about": "log₁₀ of rates in s⁻¹ over one saddle at one site, by harmonic transition-state theory. Each takes its method's energies, and r²SCAN+rVV10's quantum vibrations of the atoms that the zero-point terms cover, with those under 50 cm⁻¹ raised to that. The spread is that of the methods with dispersion. It isn't the whole error, since tunnelling, other paths, anharmonic motion and the other atoms' entropy are left out. None is given where a barrier is too low for the theory, or from a molecule that the method binds by under 3kT. They haven't been checked against measurements, and aren't rates of growth or etching.", "tables": [{"of": "From the surface before the step over the saddle. The products lie above this saddle, so the whole step can be far slower.", "rates": [{"celsius": 25, "log10_per_second": {"r²SCAN+rVV10": 10.3, "rev-vdW-DF2": 11.0, "RPBE": null}, "spread_in_decades": 0.7}, {"celsius": 250, "log10_per_second": {"r²SCAN+rVV10": 11.4, "rev-vdW-DF2": 11.8, "RPBE": null}, "spread_in_decades": 0.4}, {"celsius": 600, "log10_per_second": {"r²SCAN+rVV10": 12.0, "rev-vdW-DF2": 12.2, "RPBE": null}, "spread_in_decades": 0.2}]}, {"of": "Backwards from the path's end over the saddle.", "rates": [{"celsius": 25, "log10_per_second": {"r²SCAN+rVV10": 10.1, "rev-vdW-DF2": null, "RPBE": null}}, {"celsius": 250, "log10_per_second": {"r²SCAN+rVV10": 11.4, "rev-vdW-DF2": null, "RPBE": null}}, {"celsius": 600, "log10_per_second": {"r²SCAN+rVV10": 12.1, "rev-vdW-DF2": null, "RPBE": null}}]}]}, "notes": ["In the surface after the step the other adsorbed F atoms are in the lowest arrangement that was relaxed for this record, so the energies to the gas include their rearranging.", "rev-vdW-DF2's values are less sure, since the program warned of the path's end (unconfirmed state).", "In rev-vdW-DF2 the atoms' moments differ much from r²SCAN+rVV10's in the surface before the step, the saddle, the path's end, the surface after the step and the leaving gas.", "RPBE's values are less sure, since the program warned of the path's end and the leaving gas (unconfirmed state, changed spin).", "In RPBE the atoms' moments differ much from r²SCAN+rVV10's in the surface before the step, the saddle, the path's end, the surface after the step and the leaving gas."], "states": {"about": "All of these are r²SCAN+rVV10's, unless a key names another method. An atom's number is its place in the cell, and a bonded neighbour is any atom within about 1.3 times the sum of the covalent radii, which at a saddle can be a mere contact. Energies count from the surface before the step, with any arriving gas far away. An imaginary wavenumber is from DFT's curvature along a direction that the optimiser's model gave, so its size is a lower limit. Atoms' moments are Hirshfeld's. Where a molecule has no bound empty level, its LUMO is a state of its box. A d band's centre is taken from 10 eV below the Fermi level to 5 eV above. The dipole is the whole cell's, and is positive where its positive end is on top.", "in_order": [{"state": "the surface before the step", "is": "a minimum", "energy_eV": 0.0, "lengths_Å": {"Ru65–F67": 4.39, "Ru60–F67": 2.06, "Ru58–F67": 2.12}, "bonded_neighbours_Å": {"Ru58": "F67 2.12, F69 2.12, 8 Ru at 2.66 to 2.73", "Ru60": "F67 2.06, 8 Ru at 2.59 to 2.73", "Ru65": "O66 2.03, Ru55 2.50, Ru63 2.52, Ru49 2.56, Ru62 2.56", "F67": "Ru60 2.06, Ru58 2.12"}, "bader_charges_e": {"Ru58": 0.43, "Ru60": 0.26, "Ru65": 0.38, "F67": -0.64}, "moments_muB": {"cell": -0.18, "Ru58": 0.66, "Ru60": -0.65, "Ru65": 1.33, "F67": -0.01}, "work_function_eV": 5.7, "d_band_centres_from_the_fermi_level_eV": {"Ru58": -1.76, "Ru60": -1.75, "Ru65": -1.5}, "cell's_moment_by_method_muB": {"r²SCAN+rVV10": 0.2, "rev-vdW-DF2": 0.0, "RPBE": 0.0}, "dipole_e_Å": -0.41}, {"state": "the path's start", "is": "a minimum", "energy_eV": 0.01, "lengths_Å": {"Ru65–F67": 4.37, "Ru60–F67": 2.06, "Ru58–F67": 2.13}}, {"state": "the saddle", "is": "a saddle", "energy_eV": 0.15, "lengths_Å": {"Ru65–F67": 3.87, "Ru60–F67": 1.91, "Ru58–F67": 2.82}, "angles_deg": {"Ru60–F67–Ru65": 68, "Ru58–F67–Ru65": 123}, "imaginary_wavenumber_per_cm": 78, "bonded_neighbours_Å": {"Ru58": "F69 2.12, 8 Ru at 2.61 to 2.73", "Ru60": "F67 1.91, 8 Ru at 2.60 to 2.73", "Ru65": "O66 2.05, Ru55 2.49, Ru63 2.51, Ru49 2.57, Ru62 2.58", "F67": "Ru60 1.91"}, "bader_charges_e": {"Ru58": 0.31, "Ru60": 0.36, "Ru65": 0.38, "F67": -0.61}, "moments_muB": {"cell": 0.69, "Ru58": 0.83, "Ru60": -0.52, "Ru65": 1.33, "F67": -0.05}, "work_function_eV": 5.79, "dipole_e_Å": -0.46}, {"state": "the path's end", "is": "a minimum", "energy_eV": -0.03, "lengths_Å": {"Ru65–F67": 2.23, "Ru60–F67": 2.09, "Ru58–F67": 4.01}, "bonded_neighbours_Å": {"Ru58": "F69 2.10, 8 Ru at 2.60 to 2.78", "Ru60": "F67 2.09, 8 Ru at 2.63 to 2.78", "Ru65": "O66 2.09, F67 2.23, Ru55 2.47, Ru63 2.54, Ru62 2.59, Ru49 2.64", "F67": "Ru60 2.09, Ru65 2.23"}, "bader_charges_e": {"Ru58": 0.24, "Ru60": 0.25, "Ru65": 0.58, "F67": -0.67}, "moments_muB": {"cell": 0.22, "Ru58": 0.75, "Ru60": -0.56, "Ru65": 1.65, "F67": 0.02}, "work_function_eV": 5.71, "dipole_e_Å": -0.42}, {"state": "the surface after the step", "is": "a minimum", "bonded_neighbours_Å": {"Ru58": "8 Ru at 2.58 to 2.75", "Ru60": "F70 2.10, 8 Ru at 2.61 to 2.75"}, "bader_charges_e": {"Ru58": -0.02, "Ru60": 0.22}, "moments_muB": {"cell": 0.0, "Ru58": 0.65, "Ru60": -0.64}, "work_function_eV": 5.77, "cell's_moment_by_method_muB": {"r²SCAN+rVV10": 0.0, "rev-vdW-DF2": 0.0, "RPBE": 0.0}, "dipole_e_Å": -0.44}, {"state": "the leaving gas", "is": "a molecule of RuOF", "lengths_Å": {"Ru65–F67": 1.86}, "bonded_neighbours_Å": {"Ru65": "O66 1.68, F67 1.86", "F67": "Ru65 1.86"}, "bader_charges_e": {"Ru65": 1.27, "F67": -0.61}, "moments_muB": {"molecule": 3.0, "Ru65": 2.47, "O66": 0.44}, "homo_lumo_gap_eV": {"r²SCAN+rVV10": 1.51}}]}, "structures": {"about": "Positions in Å of the reacting groups and the atoms that hold them, with the vacuum along +z. The minima and saddles are r²SCAN+rVV10's. The slab is periodic in its plane, so two bonded atoms may be printed a cell apart.", "the path's start": "Ru49 4.07 5.31 13.02; Ru55 1.34 5.30 12.96; Ru58 -2.69 3.19 13.83; Ru60 0.02 3.18 13.76; Ru61 0.00 7.40 13.88; Ru62 2.70 3.19 13.71; Ru63 2.73 7.45 13.76; Ru65 2.58 5.35 15.12; O66 1.48 7.07 15.25; F67 -1.24 3.24 15.38", "the saddle": "Ru49 4.07 5.32 13.02; Ru55 1.33 5.28 12.97; Ru58 -2.73 3.20 13.74; Ru60 0.00 3.18 13.79; Ru61 -0.02 7.39 13.89; Ru62 2.71 3.19 13.72; Ru63 2.73 7.45 13.76; Ru65 2.58 5.35 15.12; O66 1.48 7.07 15.24; F67 -0.61 3.22 15.60", "the path's end": "Ru49 4.07 5.33 13.04; Ru55 1.34 5.32 12.93; Ru58 -2.73 3.19 13.73; Ru60 0.04 3.20 13.77; Ru61 -0.05 7.40 13.87; Ru62 2.72 3.17 13.68; Ru63 2.76 7.43 13.79; Ru65 2.46 5.29 15.13; O66 1.43 7.11 15.20; F67 0.72 3.97 15.59"}, "notes_on_the_results": {"doubts": ["In r²SCAN+rVV10 this slab is slightly lower with weak magnetic moments, which are probably an artefact of the functional.", "The program warned of the electronic state or energy of the saddle (unconfirmed state)."]}, "run_times": ["search for an adatom's site with the learned potential PET-MAD and D3(BJ), 2 runs (70 atoms): 636 to 816 s each on 16 vCPUs (AMD EPYC, Intel Xeon).", "r²SCAN+rVV10 relaxation, with the learned potential PET-MAD choosing the steps, 14 runs (67 to 70 atoms): 278 to 2,408 s each on 16 vCPUs (AMD EPYC, AMD EPYC 9755, Intel Xeon, Intel Xeon 6975P-C).", "r²SCAN+rVV10 single point, with a search for lower electronic states, 17 runs (67 to 70 atoms): 1,912 to 15,788 s each on 16 vCPUs (AMD EPYC, AMD EPYC 9755, Intel Xeon, Intel Xeon 6975P-C, Intel Xeon Platinum 8259CL, Intel Xeon Platinum 8488C).", "r²SCAN+rVV10 relaxations of a molecule in the DFT code, from several shapes and spins (3 atoms): 2,573 s on 8 vCPUs (AMD EPYC).", "starts for a second search with the learned potential PET-MAD and D3(BJ), 2 runs (70 atoms): 241 to 320 s each on 8 vCPUs (AMD EPYC).", "searches for saddles and their ends with a learned potential, and not DFT, 7 runs (70 atoms): 21 to 99 s each on one shared H100.", "single points on a second search's paths with the learned potential PET-MAD and D3(BJ), 2 runs (70 atoms): 297 to 550 s each on 4 vCPUs (AMD EPYC).", "search for the step's paths with the learned potential PET-MAD and D3(BJ), 2 runs (70 atoms): 1,656 to 2,988 s each on 16 vCPUs (AMD EPYC).", "r²SCAN+rVV10 search for saddles and their ends in the DFT code, with the learned potential PET-MAD choosing the steps (70 atoms): 9,184 s on 16 vCPUs (AMD EPYC).", "relaxations with the learned potential PET-MAD and D3(BJ) (67 atoms): 425 s on 8 vCPUs (Intel Xeon).", "r²SCAN+rVV10 relaxation of a molecule in the DFT code, with the learned potential PET-MAD choosing the steps, 3 runs (3 atoms): 172 to 583 s each on 8 vCPUs (AMD EPYC, AMD EPYC 9755).", "r²SCAN+rVV10 single point of a molecule in the DFT code, with a search for lower electronic states, 2 runs (3 atoms): 93 to 258 s each on 8 vCPUs (AMD EPYC, AMD EPYC 9755).", "rev-vdW-DF2 single point of a molecule in the DFT code, with a search for lower electronic states (3 atoms): 149 s on 8 vCPUs (AMD EPYC).", "RPBE single point of a molecule in the DFT code, with a search for lower electronic states (3 atoms): 66 s on 8 vCPUs (AMD EPYC).", "rev-vdW-DF2 single point, with a search for lower electronic states, 2 runs (70 atoms): 584 to 989 s each on 16 vCPUs (AMD EPYC 9755).", "RPBE single point, with a search for lower electronic states, 2 runs (70 atoms): 661 to 685 s each on 16 vCPUs (AMD EPYC 9755).", "rev-vdW-DF2 single points on 3 structures in the DFT code, with a search for lower electronic states (70 atoms): 2,479 s on 16 vCPUs (Intel Xeon 6975P-C).", "RPBE single points on 3 structures in the DFT code, with a search for lower electronic states (70 atoms): 2,900 s on 16 vCPUs (Intel Xeon Platinum 8488C).", "r²SCAN+rVV10 force constants by finite differences in the DFT code, 4 runs (67 to 70 atoms): 4,514 to 6,655 s each on 16 vCPUs (AMD EPYC 9755, Intel Xeon 6975P-C).", "r²SCAN+rVV10 force constants by finite differences in the DFT code (3 atoms): 283 s on 8 vCPUs (AMD EPYC).", "relaxations with a learned potential, and not DFT (70 atoms): 1 s on one shared H100."]}